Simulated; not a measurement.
{"formula": "BaIrO3", "space_group": "R-3m", "property": "magnetic moments under pressure", "method": {"name": "r²SCAN, from cells of slightly less and more volume with the shape and atoms relaxed, at 0 K", "program": "The DFT code (and the DFT code for the ground state's spin–orbit coupling)", "known_error": "In our tests of r²SCAN on three strongly magnetic metals, the net moment's fall with pressure was within 12% of the measured one in two of them, but three times too small in YFe₂, and in 29 crystals whose d ln m/d ln V was 1 or more, another meta-GGA found no magnetic order in half, and typically differed by a factor of two in the rest."}, "notes": ["The values leave out spin–orbit coupling.", "The remaining notes are on the crystal's structure and ground state.", "Without a U, r²SCAN can turn an insulating oxide or halide with moments into a metal.", "r²SCAN can give a metal moments that are too large, or that the real one lacks, and can choose the wrong order."], "caution": "The crystal's structure or ground state is in some doubt; see the notes after the results.", "values": {"log_moment_slope_with_log_volume": null, "hydrostatic_bulk_modulus_GPa": 119}, "structure": {"cell": {"a": 5.782, "c": 21.794}, "sites": [["Ba", "3a", 0, 0, 0], ["Ba", "6c", 0, 0, 0.22], ["Ir", "3b", 0, 0, 0.5], ["Ir", "6c", 0, 0, 0.3846], ["O", "9e", 0.5, 0, 0], ["O", "18h", 0.1582, 0.8418, 0.5583]], "relaxed_in": "r²SCAN", "starting_structure": "a calculated one from the Alexandria database"}, "ground_state": {"method": "r²SCAN", "program": "The DFT code, and the DFT code for spin–orbit coupling, in r²SCAN's locally collinear form", "energy_above_hull_meV_per_atom": 17, "magnetic_order": "antiferromagnetic", "kind_of_order_is_decided_in_this_method": false}, "notes_on_the_results": {"notes": ["With 2% less and more volume (steps of 0.02 in ln V), and the shape and atoms relaxed, in the same magnetic order, the pressure changes by +2.52 and −2.25 GPa, which is a bulk modulus of 119 GPa. Each 1% of volume changes a by 0.37% and c by 0.26%.", "The remaining notes are on the crystal's structure and ground state.", "The crystal lies 17 meV per atom above another structure of this formula, one from our own calculations in space group Pnma.", "Another structure of this formula, a measured one (COD 4124001) in space group C2/m, lies 6 meV per atom below the crystal.", "The magnetic order is undecided, since the lowest states are too close to rank with confidence.", "The Ir ions lie on a symmetry axis and, by a rough count from the net moment, may have their d level partly filled. Uniform strains that split it led to no clearly lower state, but no run started from a Jahn–Teller distortion that alternates from ion to ion. So r²SCAN could have missed a gap that needs such a distortion, or an order of the orbitals or charges.", "Spin–orbit coupling takes the ground state's largest spin moment from 0.26 to 0.10 μB.", "The run with the coupling was started afresh, and also from larger moments. The starts ended within 0.1 meV per atom of each other, and the first is given.", "With spin–orbit coupling, Ir's spin density can point many ways within each atom, and r²SCAN has no unique form for that. The run with it takes the locally collinear form, which follows the spin's direction at each point. The gap and Ir's spin can depend strongly on that choice, and on the code. The projected form, which is the DFT code's default and takes only the spin along one axis, tends to give narrower gaps, and the multicollinear form wider ones. None is known to be the most accurate."]}, "run_times": {"this_property": ["r²SCAN relaxation in a fixed cell, 5 runs (30 atoms, 338 k-points, spin-polarised): from 1.7 min (2 steps) to 3.6 min (5 steps) on 16 vCPUs (Intel Xeon), summing to 12 min."]}}